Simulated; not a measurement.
{"film": "amorphous In–Ga–Zn oxide (In:Ga:Zn = 1:1:4)", "defect": "a proton", "series": "Protons in whole cells of amorphous In–Ga–Zn oxides, from film to film", "method": "Plane-wave PAW DFT in our DFT code, at the one k-point (¼, ¼, ¼) and at the film's own fixed lattice. r²SCAN found the structures, with the middle of a smooth cutoff at 330 eV in the searches and then at 540 eV. HSE06, DD-PBE0 and HISS are single points at those structures, at 510 eV. DD-PBE0 has 1/ε∞ = 0.272 of exact exchange, by the film's calculated ε∞, and HISS is a double range-separated hybrid. An even number of electrons was relaxed without spin, and then tested for a lower magnetic state in r²SCAN, but not in the hybrids. \"HSE06, relaxed\" has each structure converged again in HSE06. The search alone was at the k-point (½, ½, ½). A site is named by the metals about its O in the perfect film. The proton was relaxed from three starts on every O, and from more on the lower ones, with no anneal of the film. The hydride was relaxed in holes throughout the cell, and again about the lowest. A minimum or a hop wasn't kept if its atoms that move over 0.5 Å are 20 or more, and form a chain across the cell, and so join their own images. A glass can relax for good when it's disturbed. So at low or limiting minima the defect was undone and the film relaxed, and any gain of over 0.05 eV was added back there, and at each minimum that is nearer to that film than to the first. That test can miss a gain, so a low site may still owe some of its depth to one. It can also find a gain that a form hadn't taken, which puts that form too high. At −1, H was also searched throughout the cell as a hydroxyl beside two electrons that metals trap, mostly by drawing two metals together as the O between them made way. That search was at (¼, ¼, ¼), and passed over any form whose undoing left the glass itself lower. Each such form has its own correction for images. It had no hops, so how fast it arises is unknown. Hops between those minima were then tried in rounds, the likeliest to carry the flow first, by nudged elastic bands or from guessed saddles, and each saddle was converged and relaxed down both sides. It gets the lesser of their gains, and lies no lower than either. A converged elastic band also joins its own ends, at its top, and a low one that failed to was run longer, with twice the images. A band can step over a narrow saddle or a gain, or pass through a minimum or a hop that spans the cell, and so may join its ends too low. The search paired only minima whose O lie within 3.5 Å in the perfect film, and tried at most two hops between two O. But the film can shift two O together, so a last stage also allowed pairs whose O lie further apart, and any hop that was guessed to be low. It tried those that were likely to lower the way across, in up to six rounds. The long-range barrier is the top of the lowest way that was found from a site to its own periodic image, over the cell's lowest site, without the zero-point energy. The diffusivity D is that of one defect in equilibrium on the whole periodic network, as the mean of three axes. The search aims at the lowest way in any direction, so D is often that of one channel, which repeats from cell to cell. Rates are from harmonic transition-state theory with quantum modes and no thermal expansion, times Skodje and Truhlar's tunnelling factor for a parabolic barrier. A prefactor is one saddle's rate divided by exp(−barrier/kT), so it includes the zero-point energy, which the barrier leaves out. Every method's rate has r²SCAN's prefactor, in which any other mode within 15 cm⁻¹ of zero counts as 15. The modes are the whole cell's, at the search's settings. A site's share of the time includes its vibrations' free energy, and a rate from the lowest site counts only for that site's share. Only the sites and saddles that matter most were converged at 540 eV, and have their own hybrids and modes. The rest keep the search's energies, moved as those moved on average, though a hybrid can reorder them by a few tenths of an eV. A linear fit of ours, of the hybrids' energies to interatomic distances, then picked any further minima of charge +1 that a hybrid might put under the lowest, and up to three of those were converged too. One was passed over if it lay in another relaxed film, or if its own or a neighbour's undoing showed a gain in r²SCAN, or by that fit one of over half its depth in a hybrid. No value is the fit's. It also picked saddles to converge, where their assumed heights made a hybrid's way across seem too low or too high. A step's free energy is never taken as lower than that of either end. Where unconverged minima more than halved D in that way, the weightiest were converged too. A missed hop would make D too low, and a missed deeper site too high. A real film also has rarer and deeper sites than one cell, and other defects that trap, so fewer defects should move more slowly there. A formation energy has the Fermi level at the same method's conduction edge, with the atoms at rest, counts O from ½O₂ and H from ½H₂, and has Kumagai and Oba's correction for a charge's images, as the mean over the cell's converged structures at that charge. The level is the Fermi level at which the lowest forms that were found at the two charges tie, wherever they lie in the cell. It's counted from that edge, so one in the gap is negative. D at the edge is for the Fermi level at the conduction edge, if the proton freely becomes the cell's lowest hydride or, where that was searched, its lowest hydroxyl beside two trapped electrons, which are assumed not to move. It counts H's own three modes in each. A hydride can in fact hop, which may raise it by several decades where the (+1/−1) level is in the gap, while a lower form at −1 would lower it. In, Ga and Zn count as bonded to O within 2.65, 2.35 and 2.5 Å, and to H within 2.45, 2.2 and 2.25. A bond to O is broken or made if it passes that by 0.15 Å on both sides.", "film's_making": "The film is modelled by 6 cubic, periodic and stoichiometric cells of 156 atoms, with no surface and no hydrogen of their own. A learned potential cooled each from a melt, at 10 K/ps from 1,900 to 700 K, at no pressure. 2 more of this film's cells were dropped for beginning to crystallise. r²SCAN relaxed the cells to zero pressure, though a cube keeps a shear stress of about 1 GPa, and aged them: it put a vacancy (neutral, and +2) or a proton at each O, or a hydride beside each metal atom, relaxed, undid that and relaxed again, and kept any form that was over 0.04 eV lower with no O–O or metal–metal bond. A wider search can still find lower ones. A sputtered or ALD film isn't made so, and its structure may differ.", "known_errors": "In six cells of different compositions, r²SCAN's search went on with more starts at every O and about 70% more hops, but within its limits on which minima it pairs. That moved the barrier by at most 0.04 eV (3%), and D at 300 °C by at most 0.4 of a decade. An anneal by a learned potential, of 32 ps at up to 900 K, then led to a deeper site in two, by 0.12 and 0.18 eV (9 and 15% of the barrier, and about a decade in D), or in all six, by up to 0.5, if changes that span the cell count. In 14 cells the lowest site and the two weightiest saddles were converged again in a cell eight times as large, in r²SCAN at the lower cutoff and with no new search. The heights of 27 saddles moved by 0.12 eV (root mean square; 9% of the mean barrier), and by up to 0.3, while 1 didn't converge. None of those cells was of lowered density. Some of a site's depth in a hybrid may be a gain of the film's that r²SCAN lacks. The remaining tests were of single hops in such films. At the full cutoff and with opposite finite differences, 12 hops' r²SCAN prefactors moved by 0.08 of a decade (root mean square; 20%), but the harmonic approximation itself wasn't tested. At the same structures, 31 r²SCAN barriers differed in VASP by 0.05 eV (root mean square; 6%). Against the RPA at the same structures, 36 barriers of defects with H were on average 12% lower in r²SCAN, and 7 to 8% in HSE06 and DD-PBE0, while HISS's scattered by 12%. For 24 of bare vacancies, the root mean square difference was 5% in HSE06 and DD-PBE0, 10% in r²SCAN and 14% in HISS.", "lab_check": "For H⁺ in crystalline In₂O₃, HSE06's diffusivity at 450 °C was 6 times the measured one, within our bar of 30 times, but its activation energy was 44% (0.21 eV) too high, which misses our bar of 25%. In amorphous InGaZnO₄, HSE06's diffusivity (a geometric mean of eight cells) was off from four measured ones by a factor of 12 (from the logarithms' root mean square), within the bar of 30, being about 12 times too low at 100 °C and 19 times too high at 400. Its activation energy was 54% (0.44 eV) over the slope through those four, which misses the bar of 25%, and the other methods' were 46 to 68% over. The search was widened after the first comparison, in which HSE06 had a factor of 14 and 61%. The four are from one study, by way of a later paper's figure, of films rich in H whose ratio we took to be 1:1:1, and don't lie on one line: deuterium's slope up to 200 °C is 0.89 eV, and H's from 300 °C is 1.29. In crystalline ZnO, where we set no bar as measured slopes disagree, HSE06's diffusivity at 300 °C was about 85 times two measured ones, which traps may lower. Models of films' anneals and transistors' drift that were built on like calculations have missed their tests against measurements.", "cell": {"name": "cell 4", "atoms": "In12 Ga12 Zn48 O84", "side_Å": 12.52, "film's_density_g/cm³": 5.7, "defects_per_cm³": "5e+20"}, "search": "384 relaxations and 366 tried hops (6 of them in the last stage) gave 317 minima and 282 saddles that were kept. Of those, 9 sites and 17 tops were converged at 540 eV and kept, which in r²SCAN at 300 °C have 82% of the defect's time and 70% of the resistance. The main ones are given.", "lowest_sites": [{"site": "O 128 (InZn3)", "hydrogen": [{"nearest_O_Å": 0.968, "next_O_Å": 2.54, "between_those_O_Å": 3.5, "nearest_O's_metals": "Zn at 1.95 Å (4 O), Zn at 1.96 Å (4 O)", "Bader_charge_e": 0.58}], "film's_change": {"furthest_move": "O by 0.98 Å", "move_over_0.5_Å": "1 O and 1 In", "bonds_broken": "1 In–O and 1 Zn–O"}, "over_the_lowest_eV": {"r²SCAN": 0.0, "HSE06": 0.0, "DD-PBE0": 0.0, "HISS": 0.0, "HSE06, relaxed": 0.0}, "share_of_the_defect's_time_in_r²SCAN": {"100 °C": "23%", "400 °C": "13%"}}, {"site": "O 99 (Zn4)", "hydrogen": [{"nearest_O_Å": 0.973, "next_O_Å": 2.1, "between_those_O_Å": 2.86, "nearest_O's_metals": "Zn at 1.99 Å (4 O), Zn at 2.18 Å (6 O), Zn at 2.21 Å (5 O)", "Bader_charge_e": 0.59}], "film's_change": {"furthest_move": "Zn by 1.65 Å", "move_over_0.5_Å": "2 Zn", "bonds_broken": "3 Zn–O", "bonds_made": "4 Zn–O"}, "over_the_lowest_eV": {"r²SCAN": 0.02, "HSE06": 0.11, "DD-PBE0": 0.13, "HISS": 0.25, "HSE06, relaxed": 0.11}, "share_of_the_defect's_time_in_r²SCAN": {"100 °C": "22%", "400 °C": "12%"}}], "lowest_way_across_in_r²SCAN": {"steps": 28, "sites": "O 148 (InZn3), O 87 (Zn3), O 75 (Ga2Zn), O 94 (GaZn3), O 153 (GaZn2), O 108 (Zn4), O 133 (Zn4), O 106 (InZn3), O 84 (InGaZn), O 88 (InGa2), O 142 (InGaZn), O 148 (InZn3)"}, "limiting_steps": [{"step": "the proton moves to another O", "top": "a saddle", "sites": ["Zn4", "GaZn2"], "H_moves_Å": 2.27, "film's_change": {"furthest_move": "Zn by 0.85 Å", "move_over_0.5_Å": "1 Zn", "bonds_broken": "2 Zn–O", "bonds_made": "1 Zn–O"}, "hydrogen": [{"nearest_O_Å": 1.223, "next_O_Å": 1.23, "between_those_O_Å": 2.4, "nearest_O's_metals": "Ga at 1.84 Å (4 O), Zn at 2.03 Å (5 O), Zn at 2.09 Å (4 O)", "Bader_charge_e": 0.59}], "atoms_within_3.5_Å_of_the_moving_H_xyz": "H 0.00 0.00 0.00; O -0.19 -0.50 -1.10; O 0.64 0.45 0.94; Zn 1.68 0.39 -0.83; Zn 0.16 -1.58 1.41; Ga -1.56 0.47 -1.87; O -1.43 2.00 -0.71; Zn -0.63 2.25 1.18; Zn 0.29 -2.46 -1.30; O 1.53 -2.51 0.27; O -1.58 -1.34 2.35; O 1.73 2.31 -1.27; Zn 2.46 0.73 2.07; O -1.21 -3.09 -0.06; Zn -0.10 2.89 -1.92", "imaginary_wavenumber_cm⁻¹": 966, "over_the_lowest_site_eV": {"r²SCAN": 1.04, "HSE06": 1.16, "DD-PBE0": 1.2, "HISS": 1.44, "HSE06, relaxed": 1.16}, "prefactor_from_r²SCAN's_lowest_site_THz": {"100 °C": 3000.0, "200 °C": 870.0, "300 °C": 420.0, "400 °C": 260.0}, "share_of_the_network's_resistance_in_r²SCAN": {"100 °C": "28%", "400 °C": "12%"}}, {"step": "the proton moves to another O", "top": "a saddle", "sites": ["InGaZn", "InGaZn"], "H_moves_Å": 2.55, "film's_change": {"furthest_move": "O by 0.43 Å", "bonds_made": "1 In–O"}, "hydrogen": [{"nearest_O_Å": 1.241, "next_O_Å": 1.24, "between_those_O_Å": 2.46, "nearest_O's_metals": "Ga at 1.88 Å (4 O), In at 2.09 Å (5 O)", "Bader_charge_e": 0.62}], "atoms_within_3.5_Å_of_the_moving_H_xyz": "H 0.00 0.00 0.00; O 0.48 0.44 -1.06; O -0.28 -0.21 1.20; In 1.79 1.48 0.19; Ga -0.86 0.74 -2.34; O -2.18 -0.12 -1.44; Ga -1.55 -1.86 -1.13; Zn -0.76 1.41 2.28; Ga -0.25 -1.71 2.25; O 0.08 -2.67 -1.25; O 0.35 2.67 1.26; O -2.34 -2.41 0.47; O 2.89 0.63 1.75; O 3.28 0.33 -1.02; Zn 2.36 -0.32 -2.55", "imaginary_wavenumber_cm⁻¹": 1097, "over_the_lowest_site_eV": {"r²SCAN": 1.06, "HSE06": 1.12, "DD-PBE0": 1.16, "HISS": 1.31, "HSE06, relaxed": 1.11}, "prefactor_from_r²SCAN's_lowest_site_THz": {"100 °C": 2600.0, "200 °C": 700.0, "300 °C": 330.0, "400 °C": 200.0}, "share_of_the_network's_resistance_in_r²SCAN": {"100 °C": "20%", "400 °C": "11%"}}, {"step": "the proton turns on its O", "top": "a saddle", "sites": ["InZn3"], "H_moves_Å": 1.89, "film's_change": {"furthest_move": "Zn by 0.97 Å", "move_over_0.5_Å": "1 Zn", "bonds_broken": "1 Zn–O", "bonds_made": "1 Zn–O"}, "hydrogen": [{"nearest_O_Å": 0.965, "next_O_Å": 2.29, "between_those_O_Å": 3.16, "nearest_O's_metals": "Zn at 1.90 Å (4 O), In at 2.14 Å (6 O)", "Bader_charge_e": 0.58}], "atoms_within_3.5_Å_of_the_moving_H_xyz": "H 0.00 0.00 0.00; O -0.84 -0.33 0.34; O 2.27 0.24 0.19; Zn 1.59 0.24 -1.64; Zn 1.19 0.20 2.04; O 0.35 1.81 -1.53; Zn -2.34 0.58 -0.40; O 1.09 -1.63 -1.82; In -0.94 -2.00 1.68; O 0.69 2.06 1.91; O 1.22 -2.31 1.40; O -0.41 -0.40 3.16; O -2.27 2.00 1.18; Zn 2.91 -1.56 0.58; In 0.81 -3.26 -0.57; Zn -2.07 0.55 2.69; Ga -0.82 1.57 -2.96; Ga -0.70 3.08 1.44; O -1.26 -3.26 -0.05", "imaginary_wavenumber_cm⁻¹": 215, "over_the_lowest_site_eV": {"r²SCAN": 0.94, "HSE06": 1.14, "DD-PBE0": 1.19, "HISS": 1.44, "HSE06, relaxed": 1.15}, "prefactor_from_r²SCAN's_lowest_site_THz": {"100 °C": 340.0, "200 °C": 230.0, "300 °C": 180.0, "400 °C": 160.0}, "share_of_the_network's_resistance_in_r²SCAN": {"100 °C": "20%", "400 °C": "9%"}}, {"step": "the proton turns on its O", "top": "a saddle", "sites": ["InZn3"], "H_moves_Å": 1.92, "film's_change": {"furthest_move": "O by 0.83 Å", "move_over_0.5_Å": "2 O and 2 Zn", "bonds_broken": "1 In–O and 2 Zn–O", "bonds_made": "1 Zn–O"}, "hydrogen": [{"nearest_O_Å": 0.985, "next_O_Å": 1.93, "between_those_O_Å": 2.82, "nearest_O's_metals": "Zn at 2.11 Å (4 O), Zn at 2.14 Å (4 O), Zn at 2.22 Å (5 O), In at 2.37 Å (6 O)", "Bader_charge_e": 0.57}], "atoms_within_3.5_Å_of_the_moving_H_xyz": "H 0.00 0.00 0.00; O -0.30 0.87 -0.35; O 1.44 -1.08 0.72; Zn 0.67 -0.43 -1.87; Zn -1.51 0.77 1.38; O -0.45 -1.98 -1.24; Zn -0.12 -2.34 0.71; Zn 1.48 1.99 0.06; O -1.97 -1.09 1.18; Zn 1.52 0.07 2.28; O -0.14 1.19 2.63; In -1.75 1.51 -2.10; O 2.27 1.43 -1.65; O -0.03 0.62 -3.26; Zn 3.01 -1.50 -0.26; O -3.27 0.29 -0.95; O 2.15 -1.61 -2.12; O 2.57 1.65 1.69; O 0.30 3.43 0.60", "imaginary_wavenumber_cm⁻¹": 152, "over_the_lowest_site_eV": {"r²SCAN": 1.03, "HSE06": 1.16, "DD-PBE0": 1.19, "HISS": 1.35, "HSE06, relaxed": 1.17}, "prefactor_from_r²SCAN's_lowest_site_THz": {"100 °C": 50.0, "200 °C": 38.0, "300 °C": 32.0, "400 °C": 29.0}, "share_of_the_network's_resistance_in_r²SCAN": {"100 °C": "1%", "400 °C": "5%"}, "sets_the_barrier_in": ["r²SCAN"]}, {"step": "the proton moves to another O", "top": "a saddle", "sites": ["GaZn2", "InGaZn"], "H_moves_Å": 3.01, "film's_change": {"furthest_move": "O by 0.29 Å", "bonds_broken": "1 In–O"}, "hydrogen": [{"nearest_O_Å": 1.097, "next_O_Å": 1.41, "between_those_O_Å": 2.49, "nearest_O's_metals": "Ga at 1.85 Å (4 O), Zn at 2.04 Å (4 O)", "Bader_charge_e": 0.61}], "atoms_within_3.5_Å_of_the_moving_H_xyz": "H 0.00 0.00 0.00; O -0.20 0.52 0.95; O 0.20 -0.93 -1.04; Ga -0.30 -0.97 2.03; Ga -1.57 -0.83 -1.46; Zn 1.12 -2.35 -0.15; In 1.65 2.18 -0.33; O -2.40 -1.50 0.07; O 0.79 1.81 -2.17; O -2.16 0.90 -1.85; Zn -0.82 2.23 1.86; O -0.19 -2.68 1.38; O 2.74 -1.61 0.74; O 1.15 -0.65 3.13; O 2.80 1.46 1.31; Ga -0.87 1.65 -2.90", "imaginary_wavenumber_cm⁻¹": 157, "over_the_lowest_site_eV": {"r²SCAN": 1.03, "HSE06": 1.09, "DD-PBE0": 1.11, "HISS": 1.22, "HSE06, relaxed": 1.08}, "prefactor_from_r²SCAN's_lowest_site_THz": {"100 °C": 160.0, "200 °C": 89.0, "300 °C": 61.0, "400 °C": 46.0}, "share_of_the_network's_resistance_in_r²SCAN": {"100 °C": "3%", "400 °C": "4%"}, "sets_the_barrier_in": ["HSE06", "DD-PBE0", "HISS", "HSE06, relaxed"]}], "long-range_barrier_eV": {"r²SCAN": 1.03, "HSE06": 1.09, "DD-PBE0": 1.11, "HISS": 1.22, "HSE06, relaxed": 1.08}, "its_range_across_methods": {"eV": 0.19, "percent_of_their_mean": 17}, "that_barrier_plus_the_lowest_site's_formation_energy_eV": {"r²SCAN": 0.07, "HSE06": 0.24, "DD-PBE0": 0.62, "HISS": 0.54, "HSE06, relaxed": 0.25}, "level_(+1/−1)_between_the_lowest_forms,_with_H⁻_alone_at_−1,_from_the_conduction_edge_eV": {"r²SCAN": 0.66, "HSE06": 0.5, "DD-PBE0": 0.12, "HISS": 0.19, "HSE06, relaxed": 0.48}, "that_level_with_the_lower_of_H⁻_and_a_hydroxyl_beside_two_trapped_electrons_eV": {"r²SCAN": 0.22, "HSE06": 0.0, "DD-PBE0": -0.39, "HISS": -0.37, "HSE06, relaxed": -0.02}, "methods_agree_on_that_one's_sign": false, "diffusivity": {"100 °C": {"log10_of_D_in_cm²/s": {"r²SCAN": -13.5, "HSE06": -14.2, "DD-PBE0": -14.6, "HISS": -16.4, "HSE06, relaxed": -14.1}, "range_in_decades": 2.9, "log10_of_D_at_the_edge": {"r²SCAN": -13.5, "HSE06": -14.5, "DD-PBE0": -25.2, "HISS": -26.5, "HSE06, relaxed": -14.7}, "proton's_over_deuteron's_in_r²SCAN": 3.2}, "200 °C": {"log10_of_D_in_cm²/s": {"r²SCAN": -11.1, "HSE06": -11.6, "DD-PBE0": -11.9, "HISS": -13.2, "HSE06, relaxed": -11.6}, "range_in_decades": 2.2, "log10_of_D_at_the_edge": {"r²SCAN": -11.1, "HSE06": -11.9, "DD-PBE0": -20.2, "HISS": -21.3, "HSE06, relaxed": -12.0}, "proton's_over_deuteron's_in_r²SCAN": 2.2}, "300 °C": {"log10_of_D_in_cm²/s": {"r²SCAN": -9.5, "HSE06": -10.0, "DD-PBE0": -10.1, "HISS": -11.2, "HSE06, relaxed": -9.9}, "range_in_decades": 1.7, "log10_of_D_at_the_edge": {"r²SCAN": -9.5}, "proton's_over_deuteron's_in_r²SCAN": 1.8}, "400 °C": {"log10_of_D_in_cm²/s": {"r²SCAN": -8.4, "HSE06": -8.8, "DD-PBE0": -8.9, "HISS": -9.8, "HSE06, relaxed": -8.8}, "range_in_decades": 1.4, "log10_of_D_at_the_edge": {"r²SCAN": -8.4, "HSE06": -9.0, "DD-PBE0": -14.6, "HISS": -15.4, "HSE06, relaxed": -9.0}, "proton's_over_deuteron's_in_r²SCAN": 1.6}}, "Arrhenius_fit_of_D": {"activation_energy_eV": {"r²SCAN": 0.83, "HSE06": 0.9, "DD-PBE0": 0.94, "HISS": 1.09, "HSE06, relaxed": 0.89}, "log10_of_D0_in_cm²/s": {"r²SCAN": -2.2, "HSE06": -2.1, "DD-PBE0": -1.9, "HISS": -1.7, "HSE06, relaxed": -2.1}}, "notes": ["The defect was undone at 83 minima of charge +1, and the film gained under 0.05 eV at each.", "At 1 of these sites and saddles the modes failed, or didn't suit a minimum or a saddle, so the others' stand in."], "run_times": ["rough r²SCAN relaxations of a search, in our DFT code, 10 runs (156 atoms): 29 to 80 s each on 8 vCPUs (AMD EPYC, Intel Xeon).", "rough r²SCAN searches for saddles, from guesses or nudged elastic bands, with their descents, in our DFT code, 120 runs (157 atoms): 29 to 141 s each on one H200.", "rough r²SCAN relaxations of a search, in our DFT code, 79 runs (156 atoms): 7 to 22 s each on one H200.", "rough r²SCAN searches for saddles, from guesses or nudged elastic bands, with their descents, in our DFT code, 6 runs (157 atoms): 211 to 873 s each on 8 vCPUs (Intel Xeon).", "r²SCAN relaxation and single point, in our DFT code, 9 runs (157 atoms): 12 to 20 s each on one H200.", "single points in HSE06, DD-PBE0, HISS, with the search for lower states, in our DFT code, 21 runs (157 atoms): 35 to 53 s each on one H200.", "HSE06 relaxation and single point, in our DFT code, 9 runs (157 atoms): 20 to 31 s each on one H200.", "the whole cell's rough r²SCAN force constants, by finite differences, in our DFT code, 21 runs (157 atoms): 110 to 153 s each on one H200.", "r²SCAN saddle search and single point, in our DFT code, 12 runs (157 atoms): 12 to 21 s each on one H200.", "HSE06 saddle search and single point, in our DFT code, 12 runs (157 atoms): 22 to 37 s each on one H200.", "the molecule H₂ in each method, in our DFT code (2 atoms): 51 s on one H200.", "r²SCAN saddle search and single point, in our DFT code, 5 runs (157 atoms): 184 to 421 s each on 8 vCPUs (AMD EPYC, Intel Xeon).", "single points in HSE06, DD-PBE0, HISS, with the search for lower states, in our DFT code, 5 runs (157 atoms): 37 to 55 s each on one H100.", "HSE06 saddle search and single point, in our DFT code, 5 runs (157 atoms): 24 to 38 s each on one H100.", "the whole cell's rough r²SCAN force constants, by finite differences, in our DFT code, 5 runs (157 atoms): 118 to 162 s each on one H100."]}